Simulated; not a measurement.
{"formula": "Sc3CoIr2", "space_group": "P-3m1", "property": "Mössbauer parameters", "of": {"nucleus": "193Ir"}, "method": {"name": "r²SCAN", "program": "dft", "known_error": "These runs use the DFT code's usual PAW data, as the ground state did."}, "notes": ["The hyperfine field rests on the calculated magnetic order, leaves out its orbital and dipolar parts, which can be as large, and isn't given as a value. It has hardly been tested at this nucleus, and may be several times off.", "Spin–orbit coupling is left out, which can move the gradients at and beside Ir. In our tests it moved some heavy elements' by next to nothing, and Bi's in Bi₂Se₃ by over half.", "The gradients are those of the magnetic state, whose order, uneven filling of the orbitals or slight distortion can give a site a gradient or an asymmetry that the structure's symmetry forbids.", "The remaining notes are on the crystal's structure and ground state.", "r²SCAN can give a metal moments that are too large, or that the real one lacks, and can choose the wrong order."], "caution": "Some of these results are doubtful; see the notes after them.", "values": {"sites": {"Ir1": {"isomer_shift_mm_per_s": 2.12, "quadrupole_splitting_mm_per_s": -0.46, "Vzz_1e21_V_per_m2": -2.83, "asymmetry": 0.52, "Vzz_axis": "at 62° to its shortest bond (to Sc)", "contact_hyperfine_field_T": null}, "Ir2": {"isomer_shift_mm_per_s": 1.25, "quadrupole_splitting_mm_per_s": -0.33, "Vzz_1e21_V_per_m2": -2.15, "asymmetry": 0.17, "Vzz_axis": "at 57° to its shortest bond (to Sc)", "contact_hyperfine_field_T": null}, "Ir3": {"isomer_shift_mm_per_s": 1.7, "quadrupole_splitting_mm_per_s": -0.36, "Vzz_1e21_V_per_m2": -2.31, "asymmetry": 0.08, "Vzz_axis": "at 32° to its shortest bond (to Sc)", "contact_hyperfine_field_T": null}}, "mean_isomer_shift_mm_per_s": 1.69}, "structure": {"cell": {"a": 4.519, "c": 11.074}, "sites": [["Sc", "2c", 0, 0, 0.2479], ["Sc", "2d", "1/3", "2/3", 0.0828], ["Sc", "2d", "1/3", "2/3", 0.585], ["Co", "2d", "1/3", "2/3", 0.8329], ["Ir", "1a", 0, 0, 0], ["Ir", "1b", 0, 0, 0.5], ["Ir", "2d", "1/3", "2/3", 0.3314]], "relaxed_in": "r²SCAN", "starting_structure": "a guess, made by putting other elements into another crystal's structure, and relaxing or resizing it with learned potentials"}, "ground_state": {"method": "r²SCAN", "program": "dft", "energy_above_hull_meV_per_atom": 0, "magnetic_order": "antiferromagnetic"}, "notes_on_the_results": {"notes": ["The parameters are for atoms at rest. Velocities are for the γ ray of 73 keV. The splitting has the sign of eQVzz, for the ground level's tabulated quadrupole moment Q of +751 mb (Stone, IAEA, INDC(NDS)-0833, 2021). A site's number counts its element's sites in the structure's order.", "At Ir1, a coarser mesh of k-points changes the quadrupole splitting by 0.04 mm/s.", "At Ir1 the calculation gives a contact hyperfine field of size 36.7 T.", "At Ir2 the calculation gives a contact hyperfine field of size 24.7 T.", "At Ir3 the calculation gives a contact hyperfine field of size 22.6 T.", "By Löwdin's projections in the DFT code, Ir1's d orbitals hold 8.15 electrons, and dxy + dx²−y² − (dxz + dyz)/2 − dz² is 0.00, with z along the axis of Vzz; Ir2's d orbitals hold 8.16 electrons, and dxy + dx²−y² − (dxz + dyz)/2 − dz² is 0.00, with z along the axis of Vzz; Ir3's d orbitals hold 8.14 electrons, and dxy + dx²−y² − (dxz + dyz)/2 − dz² is 0.00, with z along the axis of Vzz. These counts move charge from anions to cations, so they compare only between sites with like neighbours, and to about 0.03 electron. A positive imbalance makes Vzz more positive, but uneven p orbitals, which aren't counted, often outweigh it.", "The isomer shift is against Ir metal, from the density at the nucleus by a straight line that is fitted to the measured shifts of 7 sites. So few sites make the known error itself unsure, and five of them are complex ions, which we calculated in salts of our own choice."]}, "run_times": {"this_property": ["r²SCAN single point with electric field gradients (24 atoms, 448 k-points, spin-polarised): 5.2 min on 16 vCPUs (Intel Xeon).", "r²SCAN single point with electric field gradients on a coarser k-mesh as a check (24 atoms, 240 k-points, spin-polarised): 3.0 min on 16 vCPUs (Intel Xeon).", "r²SCAN single point (24 atoms, 288 k-points, spin-polarised): 2.4 min on 16 vCPUs (AMD EPYC).", "Together these used 2.8 vCPU-hours."]}}